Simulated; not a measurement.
{"formula": "UNCl", "space_group": "P4/nmm", "property": "magnetic ordering temperature, exchange couplings and magnons", "method": {"name": "r²SCAN linear response, with a classical Monte Carlo", "program": "The DFT code and UppASD 6.0.2", "known_error": "Our tests had too few crystals with such spins to give its error."}, "notes": ["These values belong to the calculated collinear order, which may well not be the real one, and another order would have others.", "The spins are turned slightly, with all the electrons free to relax, and the energy is mapped on E = −Σ J e·e over pairs of unit vectors, so a positive J favours parallel spins.", "The response is on a k-mesh of 150 points, with 132 empty bands and a smearing of 0.05 eV.", "The Curie–Weiss temperature is much rougher than an ordering temperature, and can have the wrong sign where couplings compete.", "With the same couplings, quantum spins S would have mean-field and Curie–Weiss temperatures (S + 1)/S times as large as these classical ones.", "The remaining notes are on the crystal's structure and ground state.", "A partly filled 5f shell has several states in r²SCAN, and a calculation can end in one that is up to 0.1 eV per atom above the lowest, with another gap and another ranking of the magnetic orders. In our tests against measurement, r²SCAN bound U₂N₃ too strongly, by 0.12 to 0.15 eV per atom, though it had UN's formation energy right.", "The ground state's moments on uranium are the spins alone, without the orbital moments that spin–orbit coupling brings. The real moments on uranium, and their order, may be quite different, or they may vanish.", "r²SCAN puts the filled 5f levels of uranium too high and the empty ones too low, so the real gap may be much wider than r²SCAN's, as it was by 1.5 to 2 eV in our tests of three dioxides.", "r²SCAN can choose the wrong magnetic order, or give one to a crystal that really has none."], "caution": "Some of these results are doubtful; see the notes after them.", "values": {"neel_temperature_K": null}, "structure": {"origin_choice": 2, "cell": {"a": 3.971, "c": 6.904}, "sites": [["U", "2c", 0.25, 0.25, 0.165], ["N", "2a", 0.75, 0.25, 0], ["Cl", "2c", 0.25, 0.25, 0.628]], "relaxed_in": "r²SCAN", "starting_structure": "a measured one from the Crystallography Open Database"}, "ground_state": {"method": "r²SCAN", "program": "dft", "energy_above_hull_meV_per_atom": 0, "magnetic_order": "antiferromagnetic", "kind_of_order_is_decided_in_this_method": false}, "notes_on_the_results": {"notes": ["Because of the f moments of U, none of the figures below is given as a value.", "In this calculation it is an insulator. That is judged on a k-mesh, between whose points so narrow a gap may close. Its spins are U 1.98 μB, with what they induce around them. Spin–orbit coupling is left out, and the functional describes the f moments of U badly, so what follows may be far from the truth.", "The chief couplings in meV, each with the first atom's number of such neighbours and how their spins lie: U–U +5.81 (4 at 3.62 Å, half opposed), +2.24 (4 at 3.97 Å, half opposed), +0.36 (2 at 5.41 Å, parallel), +0.22 (2 at 5.41 Å, opposed).", "All of one atom's couplings add up to: U +2.56 meV. In such a sum each counts as positive where it favours this order. The model fades them out between 7 and 14 Å, and each sum is of the faded ones, though the chief couplings are given whole. Pairs that the crystal's symmetry relates have different couplings in this order, which no Heisenberg model on a rigid lattice would give. The couplings are therefore averaged, and then add up to: U 0.00 meV. In the model, parallel spins lie 17 meV per spin below this order, with the structure held.", "Cooled in UppASD, the model ends in another collinear order, 17 meV per spin below this order. In that state the U–U pairs at 3.62 Å that are opposed in this order have a mean cosine of +1.00, and the U–U pairs at 3.97 Å that are opposed in this order have a mean cosine of +1.00. That is for the averaged couplings. With those that were calculated, a small turn lowers this order's energy markedly, so a canted state or another order may lie lower.", "In a classical Monte Carlo (UppASD) the cooled state orders at 88 K, against 133 K in mean field. That state isn't the collinear order that was calculated. Couplings from small turns may not hold so far from the calculated order, so they suggest only that turning some spins would lower it. The Curie–Weiss temperature is +133 K.", "In our tests this response put near neighbours' couplings up to about 4 meV too far in favour of the order that it started from. With couplings as weak as these, that can decide whether the order is stable, and raise its temperature and its magnons' energies and speeds.", "The remaining notes are on the crystal's structure and ground state.", "The magnetic order is undecided, since a start with parallel spins from this structure ends lower.", "Relaxed from the crystal's structure, a start with parallel spins ends as low or lower, so the magnetic order is in doubt."]}, "run_times": {"this_property": ["r²SCAN single point (12 atoms, 64 k-points, spin-polarised, light settings): 49 s on 4 vCPUs (AMD EPYC).", "r²SCAN single point with exchange couplings (12 atoms, 150 k-points, spin-polarised): 6.0 min on 16 vCPUs (AMD EPYC).", "UppASD, classical Heisenberg Monte Carlo temperature scan with the model's ground state (4 spins and 392 couplings per cell, supercells of some thousands of spins): 34 s on 16 vCPUs (AMD EPYC).", "Together these used 1.8 vCPU-hours."]}}